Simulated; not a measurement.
{"formula": "Ba3SrCa2Mo2O12", "space_group": "P-4m2", "property": "band gap", "method": {"name": "HSE06, without phonons or spin–orbit coupling, but for the values that name the coupling", "program": "dft", "known_error": "In our tests on 25 oxides of early transition metals to which it gave 2 to 4 eV, HSE06 missed the measured gap, mostly an edge of absorption, by 0.4 eV on average, and was usually too wide."}, "notes": ["Whether the gap is direct is left open, since the calculated cell is nearly 2 copies of a smaller one, whose bands it folds together."], "values": {"band_gap_eV": 3.44, "gap_type": null, "least_direct_gap_eV": null, "band_gap_with_spin_orbit_eV": 3.43}, "structure": {"cell": {"a": 5.909, "c": 8.354}, "sites": [["Ba", "1a", 0, 0, 0], ["Ba", "1b", 0.5, 0.5, 0], ["Ba", "1c", 0.5, 0.5, 0.5], ["Sr", "1d", 0, 0, 0.5], ["Ca", "2g", 0, 0.5, 0.2493], ["Mo", "2g", 0, 0.5, 0.7463], ["O", "2g", 0, 0.5, 0.5184], ["O", "2g", 0, 0.5, 0.9771], ["O", "8l", 0.2281, 0.2693, 0.7462]], "relaxed_in": "r²SCAN", "starting_structure": "a calculated one from the Materials Project"}, "ground_state": {"method": "r²SCAN", "program": "dft", "energy_above_hull_meV_per_atom": 18, "band_gap_eV": 2.48, "magnetic_order": "none"}, "notes_on_the_results": {"notes": ["The gap with spin–orbit coupling is HSE06's, less the 0.01 eV that the coupling takes from the gap in r²SCAN on this structure."]}, "run_times": {"this_property": ["HSE06 single point with band energies (20 atoms, 32 k-points, bands at 1 k-point): 37 s on 16 vCPUs (AMD EPYC).", "r²SCAN+SOC single point with band energies (20 atoms, 36 k-points, with a search for the band edges over many further k-points): 59 s on 16 vCPUs (AMD EPYC).", "Together these used 26 vCPU-minutes.", "Of these, the runs added for a study of the band edges with spin–orbit coupling (methods run: r²SCAN+SOC) used 16 vCPU-minutes.", "A calculation may also rest on runs that weren't added for it."]}}